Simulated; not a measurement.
{"formula": "Cs3K3CaBr8", "space_group": "R-3m", "property": "Bader charges", "method": {"name": "r²SCAN+rVV10, with Bader's analysis of the density", "program": "our DFT code", "known_error": "In our tests on over 100 crystals, our DFT code's and VASP's mean charges of an element differed by 0.01 e in the median, and by about 0.3 e at most, in perchlorates, where our DFT code's match a calculation with all the electrons."}, "notes": ["A Bader charge is not an oxidation state: in a salt it's usually smaller, and in an alloy it also counts how the atoms share the space.", "Our own script averages the atoms' charges, and gives any maximum of the density on a bond between two like atoms of a non-metal or metalloid to those atoms.", "The remaining notes are on the crystal's structure and ground state.", "The gap of a halide in r²SCAN+rVV10 is typically 25 to 35% too narrow, by our tests."], "values": {"mean_charges_e": {"Cs": 0.84, "K": 0.85, "Ca": 1.57, "Br": -0.83}, "mean_basin_volumes_Å3": {"Cs": 39.4, "K": 22.3, "Ca": 14.0, "Br": 45.3}}, "structure": {"cell": {"a": 9.362, "c": 24.827}, "sites": [["Cs", "9d", 0.5, 0, 0.5], ["K", "9e", 0.5, 0, 0], ["Ca", "3a", 0, 0, 0], ["Br", "6c", 0, 0, 0.2599], ["Br", "18h", 0.1488, 0.8512, 0.0664]], "relaxed_in": "r²SCAN+rVV10", "starting_structure": "a calculated one from the Alexandria database"}, "ground_state": {"method": "r²SCAN+rVV10", "program": "our DFT code", "energy_above_hull_meV_per_atom": 38, "magnetic_order": "none"}, "notes_on_the_results": {"notes": ["The basins leave out 11% of the cell, where the density is under 0.001 electrons per bohr³."]}, "run_times": {"this_property": ["Our DFT code, r²SCAN+rVV10 single point with Bader charges (15 atoms, 4×4×4 k-mesh): 52 s on 4 vCPUs (Intel Xeon)."]}}